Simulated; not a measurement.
{"material": "amorphous Al₅₀Si₂₅Y₂₅ oxide", "family": "silicate glasses and oxynitrides", "design": {"base": "Al", "second": "Si", "second_percent": 25, "third": "Y", "third_percent": 25, "fourth": null, "fourth_percent": 0, "nitrogen": 0}, "nominal_atomic_percent": {"Al": 19.05, "O": 61.9, "Si": 9.52, "Y": 9.52}, "method": "One cell of this glass, which learned potentials quenched from the melt and DFT then relaxed. One cell's values scatter about the glass's. Springs kept the hot anions from pairing. So fast a quench leaves more disorder than a real glass has, and the composition may really crystallise or unmix. VASP then calculated the cells in r²SCAN+rVV10 at one k-point, without spin. A cell counts as relaxed if no force is over 0.15 eV/Å. A learned potential proposes how the ions follow a strain or a field, and directions in which it slides are pinned. That can leave one cell's modulus a fifth too high. The moduli are Voigt's averages, an upper bound. Neighbours are counted within 1.32 times the cation's usual distance to its three nearest anions, and their means are over the cations. The mean bond length averages each kind of bond's median. The formation energy is from the elements' crystals and molecules, whose runs had their own cutoff and k-meshes, with no correction. The electrons' responses are plain r²SCAN's. The spectrum is of independent electrons on a finer mesh, with the empty bands raised by HSE06's shift. Tauc's line is fitted where α is 30,000 to 200,000 per cm, and no gap is given where it ends well below the cells' lowest transitions. The index is at 633 nm, from ε∞ in a finite field, with that spectrum's dispersion.", "check_against_measurements": {"summary": "Against measurements on dense films and bulk glasses of oxides and oxynitrides, this method's mean error, and its root-mean-square error in a change, were: density 1% low and 5% (45 cases); Young's modulus 18% low and 21% (29 cases); index 1% high and 3% (34 cases); dielectric constant κ 3% low and 37% (76 cases); Tauc gap 13% low and 23% (31 cases, and 1 with no value). Over amorphous materials of all sorts, they were 1% high and 2% for 50 bond lengths, and 1% high and 13% for 53 coordination numbers. No formation energy or thermal conductivity was compared.", "properties": {"density": {"bar": "met", "least_change_taken_as_resolved": "12%"}, "Young's modulus": {"bar": "missed, with an error in a change of 21% (23% among films), against a bar of 11% and 64% for predicting no change", "least_change_taken_as_resolved": "26%"}, "refractive index": {"bar": "missed, with an error in a change of 4.1% among films, against a bar of 3.5% and 19% for predicting no change", "least_change_taken_as_resolved": "7%"}, "dielectric constant κ": {"bar": "missed, with an error in a change of 37% (45% among films), against a bar of 15% and 90% for predicting no change", "least_change_taken_as_resolved": "45%"}, "Tauc gap": {"bar": "missed, with an error in a change of 23%, against a bar of 9% and 39% for predicting no change", "least_change_taken_as_resolved": "26%"}, "mean bond length": {"bar": "missed, with an error in a change of 2.7% among films, against a bar of 2% and 22% for predicting no change", "least_change_taken_as_resolved": "4%"}, "mean coordination number": {"bar": "missed, with an error in a change of 13% (15% among films), against a bar of 10% and 69% for predicting no change", "least_change_taken_as_resolved": "17%"}}}, "atoms_in_the_cell": {"Al": 20, "O": 63, "Si": 9, "Y": 10}, "density_g_per_cm3": 3.586, "youngs_modulus_gpa": 98.914, "mean_coordination": 4.795, "mean_bond_length_angstrom": 1.955, "formation_energy_ev_per_atom": -3.309, "bulk_modulus_gpa": 81.685, "shear_modulus_gpa": 38.097, "failures": [], "structure_from_the_learned_potential": {"cubic_cell_side_angstrom": 10.772, "positions_angstrom": {"Al": [[7.895, 3.551, 4.665], [3.274, 0.11, 9.357], [10.202, 9.69, 5.287], [7.097, 10.464, 1.034], [7.258, 1.979, 9.777], [1.927, 0.348, 4.426], [4.308, 3.304, 9.548], [10.441, 5.137, 7.996], [4.88, 1.419, 0.918], [1.918, 6.997, 2.707], [1.513, 2.069, 10.319], [2.149, 7.982, 8.85], [9.764, 7.235, 9.386], [1.384, 7.33, 5.731], [4.494, 7.499, 6.494], [6.908, 9.602, 6.515], [4.336, 5.386, 3.943], [3.624, 8.828, 3.798], [9.541, 3.968, 10.62], [9.065, 2.205, 7.088]], "O": [[0.391, 3.727, 2.728], [4.056, 9.147, 5.544], [7.408, 2.389, 7.978], [1.385, 0.342, 9.642], [8.234, 9.94, 2.175], [5.019, 8.158, 2.937], [3.804, 3.749, 4.266], [2.632, 8.108, 1.568], [7.641, 7.62, 3.717], [3.486, 0.94, 5.18], [0.932, 5.352, 0.575], [6.223, 9.257, 0.045], [6.855, 4.997, 7.819], [4.506, 6.206, 7.815], [9.211, 4.948, 1.364], [3.577, 0.057, 7.6], [9.674, 5.345, 9.567], [1.174, 5.577, 5.771], [9.716, 1.429, 2.253], [10.563, 10.187, 0.947], [6.234, 7.247, 9.359], [5.861, 0.183, 5.894], [2.507, 7.688, 7.125], [4.025, 6.245, 5.371], [1.12, 1.756, 3.862], [8.562, 9.579, 5.96], [1.419, 5.029, 8.566], [5.317, 4.861, 9.994], [1.529, 1.8, 1.337], [2.797, 10.263, 3.162], [9.72, 6.688, 7.594], [4.505, 2.796, 1.895], [5.522, 2.105, 10.172], [6.534, 9.801, 8.242], [9.911, 7.343, 0.417], [0.264, 6.537, 2.716], [7.913, 3.324, 10.631], [10.59, 8.006, 5.441], [6.265, 7.936, 6.358], [0.97, 10.539, 5.799], [1.701, 2.98, 6.34], [2.946, 2.075, 9.179], [10.749, 2.809, 10.165], [3.239, 9.112, 9.685], [7.936, 0.509, 10.418], [5.964, 5.625, 3.436], [4.801, 3.374, 7.787], [2.889, 4.022, 10.597], [8.512, 8.561, 9.358], [7.092, 3.149, 3.172], [6.422, 3.347, 5.705], [8.959, 2.287, 5.335], [10.505, 10.095, 3.589], [2.798, 6.659, 9.96], [9.961, 0.915, 7.839], [5.954, 0.615, 1.98], [3.22, 5.783, 2.598], [9.98, 3.674, 7.249], [2.242, 7.806, 4.22], [6.418, 6.755, 1.331], [3.686, 0.372, 0.295], [8.857, 4.976, 4.877], [0.454, 8.377, 9.146]], "Si": [[6.369, 7.168, 2.93], [6.907, 8.765, 9.397], [1.958, 5.289, 10.086], [5.758, 5.817, 8.741], [10.363, 6.132, 1.319], [0.351, 2.142, 2.489], [6.349, 3.521, 7.298], [4.279, 10.676, 6.147], [9.69, 10.522, 2.28]], "Y": [[1.943, 10.043, 1.071], [6.959, 4.555, 1.486], [9.945, 10.314, 9.583], [0.059, 3.835, 5.061], [2.981, 4.666, 6.649], [5.326, 2.073, 3.906], [2.617, 3.783, 2.189], [1.387, 1.229, 7.371], [4.517, 7.687, 0.47], [8.558, 7.059, 5.63]]}}, "structure_relaxed_by_dft": {"cubic_cell_side_angstrom": 10.759, "positions_angstrom": {"Al": [[7.886, 3.553, 4.651], [3.27, 0.117, 9.342], [10.2, 9.69, 5.285], [7.081, 10.444, 1.043], [7.248, 1.956, 9.752], [1.942, 0.364, 4.428], [4.294, 3.295, 9.533], [10.429, 5.108, 7.989], [4.879, 1.431, 0.917], [1.905, 6.99, 2.707], [1.512, 2.067, 10.312], [2.157, 7.971, 8.842], [9.749, 7.215, 9.37], [1.394, 7.332, 5.732], [4.491, 7.498, 6.489], [6.907, 9.605, 6.51], [4.332, 5.386, 3.932], [3.628, 8.815, 3.786], [9.515, 3.959, 10.614], [9.043, 2.187, 7.07]], "O": [[0.375, 3.726, 2.719], [4.064, 9.144, 5.528], [7.394, 2.383, 7.96], [1.378, 0.34, 9.631], [8.222, 9.901, 2.171], [5.023, 8.137, 2.931], [3.793, 3.75, 4.261], [2.633, 8.103, 1.58], [7.652, 7.594, 3.705], [3.498, 0.955, 5.169], [0.934, 5.351, 0.594], [6.21, 9.241, 0.054], [6.842, 4.994, 7.812], [4.487, 6.199, 7.802], [9.18, 4.939, 1.361], [3.584, 0.06, 7.593], [9.668, 5.333, 9.563], [1.191, 5.578, 5.763], [9.691, 1.418, 2.251], [10.551, 10.166, 0.941], [6.208, 7.244, 9.346], [5.866, 0.202, 5.892], [2.518, 7.706, 7.114], [4.038, 6.245, 5.36], [1.124, 1.757, 3.848], [8.56, 9.59, 5.958], [1.414, 5.011, 8.561], [5.3, 4.847, 9.984], [1.523, 1.789, 1.336], [2.804, 10.256, 3.164], [9.704, 6.656, 7.582], [4.532, 2.835, 1.87], [5.516, 2.095, 10.147], [6.522, 9.804, 8.236], [9.896, 7.336, 0.413], [0.248, 6.538, 2.727], [7.895, 3.31, 10.598], [10.586, 8.009, 5.457], [6.261, 7.935, 6.366], [0.977, 10.543, 5.798], [1.706, 2.971, 6.302], [2.933, 2.076, 9.157], [10.74, 2.818, 10.168], [3.237, 9.106, 9.683], [7.927, 0.493, 10.41], [5.959, 5.607, 3.426], [4.791, 3.365, 7.774], [2.881, 4.006, 10.59], [8.495, 8.536, 9.341], [7.088, 3.143, 3.16], [6.414, 3.357, 5.69], [8.945, 2.286, 5.318], [10.497, 10.075, 3.585], [2.792, 6.647, 9.954], [9.934, 0.903, 7.831], [5.941, 0.616, 1.986], [3.208, 5.777, 2.594], [9.978, 3.641, 7.246], [2.245, 7.797, 4.219], [6.409, 6.726, 1.314], [3.671, 0.4, 0.296], [8.846, 4.976, 4.888], [0.456, 8.349, 9.121]], "Si": [[6.376, 7.147, 2.914], [6.892, 8.755, 9.387], [1.948, 5.276, 10.082], [5.738, 5.812, 8.731], [10.333, 6.123, 1.328], [0.34, 2.137, 2.481], [6.34, 3.518, 7.285], [4.284, 10.672, 6.141], [9.675, 10.495, 2.276]], "Y": [[1.944, 10.034, 1.075], [6.894, 4.514, 1.462], [9.938, 10.282, 9.565], [0.063, 3.844, 5.043], [2.996, 4.641, 6.613], [5.319, 2.079, 3.908], [2.608, 3.769, 2.192], [1.365, 1.255, 7.378], [4.505, 7.674, 0.471], [8.554, 7.057, 5.633]]}}, "run_times": ["melt and quench on the learned potential PET-MAD-S 1.6 (with VASP's single points, to correct its pressure), 6 runs (97 to 102 atoms): 3,814 to 6,937 s each on 4 vCPUs (AMD EPYC, Intel Xeon).", "r²SCAN+rVV10 relaxation in VASP, 6 runs (97 to 102 atoms): 255 to 1,195 s each on 16 vCPUs (AMD EPYC, Intel Xeon).", "r²SCAN response to a field in VASP, 4 runs (97 to 102 atoms): 696 to 1,795 s each on 16 vCPUs (AMD EPYC, Intel Xeon).", "r²SCAN+rVV10 force constants in VASP, 4 runs (97 to 102 atoms): 397 to 767 s each on 16 vCPUs (AMD EPYC, Intel Xeon).", "r²SCAN+rVV10 elastic constants in VASP, 6 runs (97 to 102 atoms): 747 to 1,154 s each on 16 vCPUs (AMD EPYC, Intel Xeon).", "HSE06 levels in VASP, 4 runs (97 to 102 atoms): 125 to 187 s each on 16 vCPUs (AMD EPYC, Intel Xeon).", "r²SCAN optical spectrum in VASP, 4 runs (97 to 102 atoms): 417 to 775 s each on 16 vCPUs (AMD EPYC, Intel Xeon)."]}